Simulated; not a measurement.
{"formula": "Sr3Pd2Pt7", "space_group": "R-3m", "property": "relaxed structure and formation energy", "method": {"name": "r²SCAN", "program": "our DFT code", "known_error": "On alloys and other crystals with few anions or none in our tests, it missed measured formation enthalpies by 0.05 eV per atom and volumes by 1.5% on average. Its competing phases and elements may have used any of our builds. Put on one zero, their energies agreed within 0.13 meV per atom in nine of ten, but about one magnetic run in fifty ended in another state."}, "notes": ["A learned potential took the relaxation's first steps, and DFT finished it. No distortion of lower symmetry was looked for, except any that an order of spins or orbitals brings, so the crystal may be unstable against one.", "The values with spin–orbit coupling rest on a further run, with no atom moved. All the others leave it out. In our tests on six compounds, our DFT code and VASP differed by 0.01 eV per atom on average in the coupling's effect on the formation energy.", "The hull is built from a list of measured and predicted phases of these elements, in the same method. Most of those were relaxed by a learned potential and then loosely by DFT, which in a few left the potential's cell as it was.", "In our tests the cohesive energies of 22 transition metals missed by 0.4 eV per atom on average, and a compound carries its elements' errors in proportion.", "The states at the Fermi level are averaged over about 0.1 eV.", "A label such as Sr1 counts that element's sites, in the structure's order.", "The formation energy is relative to fcc Sr (ferromagnetic in r²SCAN, unlike the real metal; the moments lower that metal by about 8 meV per Sr atom), fcc Pd (ferromagnetic in r²SCAN, unlike the real metal; the moments lower that metal by about 10 meV per Pd atom) and fcc Pt.", "Our list of phases has no other structure of this formula, so none was compared."], "structure": {"cell": {"a": 5.46, "c": 26.778}, "sites": [["Sr", "3a", 0, 0, 0], ["Sr", "6c", 0, 0, 0.141], ["Pd", "6c", 0, 0, 0.3317], ["Pt", "3b", 0, 0, 0.5], ["Pt", "18h", 0.1658, 0.8342, 0.2497]], "relaxed_in": "r²SCAN", "before_relaxation": {"source": "a calculated one from the Open Quantum Materials Database", "space_group": "R-3m", "cell": {"a": 5.495, "c": 27.063}, "sites": [["Sr", "3a", 0, 0, 0], ["Sr", "6c", 0, 0, 0.1411], ["Pd", "6c", 0, 0, 0.3319], ["Pt", "3b", 0, 0, 0.5], ["Pt", "18h", 0.1659, 0.8341, 0.2496]]}}, "values": {"formation_energy_eV_per_atom": -0.781, "energy_above_hull_meV_per_atom": 0, "cohesive_energy_eV_per_atom": 5.23, "band_gap_eV": 0.0, "states_at_fermi_level_per_eV_per_atom": 0.53, "unenhanced_sommerfeld_coefficient_mJ_per_K2_per_mol_of_atoms": 1.25, "density_g_per_cm3": 13.27, "volume_Å3_per_atom": 19.21, "magnetic_order": "none", "formation_energy_with_spin_orbit_eV_per_atom": -0.755, "band_gap_with_spin_orbit_eV": 0.0, "states_at_fermi_level_with_spin_orbit_per_eV_per_atom": 0.52, "dimensions_of_bonding": 3, "is_polar": false, "nearest_neighbours_Å": {"Pd–Pt": 2.7, "Pt–Pt": 2.72, "Sr–Pt": 3.13, "Sr–Pd": 3.15}, "neighbours": {"Sr1": "6 Pd at 3.15 Å, 12 Pt at 3.53 Å and 2 Sr at 3.78 Å", "Sr2": "12 Pt (6 at 3.13, 3 at 3.23 and 3 at 3.31 Å) and 4 Sr (3 at 3.44 and 1 at 3.78 Å)", "Pd": "6 Pt (3 at 2.70 and 3 at 2.78 Å), 3 Sr at 3.15 Å and 3 Pd at 3.15 Å", "Pt1": "6 Pt at 2.73 Å and 6 Sr at 3.23 Å [icosahedron]", "Pt2": "2 Pd at 2.70 and 2.78 Å, 5 Pt (2 at 2.72, 1 at 2.73 and 2 at 2.74 Å) and 5 Sr (2 at 3.13, 1 at 3.31 and 2 at 3.53 Å) [icosahedron]"}, "lowest_mixture_of_other_formulas": [{"formula": "SrPt2", "space_group": "Fd-3m", "share_of_atoms": 0.5, "formation_energy_eV_per_atom": -0.946, "structure_is_from": "the Materials Project"}, {"formula": "SrPd2Pt3", "space_group": "P6/mmm", "share_of_atoms": 0.5, "formation_energy_eV_per_atom": -0.566, "structure_is_from": "OQMD"}], "energy_above_that_mixture_meV_per_atom": -25}, "notes_on_the_results": {"notes": ["The relaxed crystal is itself among the listed phases, one from OQMD.", "No lower state came from starting with parallel spins."]}, "run_times": {"relaxation_and_ground_state": ["The learned potential PET-MAD, first guess at the structure, which DFT may not use (12 atoms): 8 s on 4 vCPUs (AMD EPYC).", "Our DFT code, r²SCAN single point, 5 runs (12 atoms): from 13 s (49 k-points, spin-polarised) to 28 s (500 k-points) on 4 vCPUs (AMD EPYC), summing to 1.7 min.", "Our DFT code, r²SCAN relaxation, 2 runs (12 atoms): 13 s (196 k-points, 5 steps) and 19 s (500 k-points, 4 steps) on 16 vCPUs (AMD EPYC).", "Our DFT code, r²SCAN single point with band energies (12 atoms, 196 k-points, bands at 98 k-points): 14 s on 16 vCPUs (AMD EPYC).", "Our DFT code, r²SCAN single point with density of states (12 atoms, 108 k-points, 864-point k-mesh for the density of states): 10 s on 16 vCPUs (AMD EPYC).", "Our DFT code, r²SCAN+SOC single point with density of states (12 atoms, 108 k-points, 864-point k-mesh for the density of states): 31 s on 16 vCPUs (AMD EPYC).", "Together these used 30 vCPU-minutes."]}}